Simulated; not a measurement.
{"formula": "Rb2LiLa(BO3)2", "space_group": "P2_1/c", "property": "phonon spectrum", "method": {"name": "harmonic phonons by finite displacements in r²SCAN", "program": "The DFT code for the forces and phonopy 4.13 for the interpolation, with our own scripts for the force constants and sums", "known_error": "In our tests of r²SCAN on insulators without moments, the highest optical frequency at Γ, without any longitudinal shift, was typically 1.3% from the measured one (91 crystals) and the entropy at 298 K 1.2% (62), with nine in ten within about 6 and 4%, but one soft polar mode was 30% too low."}, "notes": ["The force constants are from frozen waves at 8 distinct wavevectors, on a superlattice that is at least 14 Å across.", "The LO–TO splitting is from Born charges and ε∞ found by perturbation theory with r²SCAN.", "The optical frequencies at Γ are without the shift of the longitudinal modes.", "The sums over the modes are given whether or not the crystal survives to each temperature, and leave out anharmonicity and thermal expansion.", "An instability between the calculated wavevectors could be missed, as could a weak one to a uniform strain.", "The Debye temperature is that of a Debye spectrum with the same mean frequency, and can lie far from the usual one, which rests on the sound waves.", "The dispersion's lines are in the reciprocal axes of the conventional cell, and run from Γ up to the wave that doubles the primitive cell. A point with * is interpolated, which is least sure for the lowest branches, and can make a real mode imaginary. At ζ = 0 the longitudinal modes have their shift for that direction. Only the lowest and the highest modes are listed, and … stands for the rest.", "Wavevectors q are in the reciprocal axes of the conventional cell.", "The remaining notes are on the crystal's structure and ground state.", "The gap in r²SCAN is typically 20 to 30% too narrow, by our tests."], "structure": {"cell": {"a": 7.233, "b": 9.775, "c": 10.201, "beta": 90.81}, "sites": [["Rb", "4e", 0.18, 0.0774, 0.0808], ["Rb", "4e", 0.2548, 0.0895, 0.4569], ["Li", "4e", 0.0583, 0.1544, 0.756], ["La", "4e", 0.3562, 0.7336, 0.2601], ["B", "4e", 0.1765, 0.7279, 0.0048], ["B", "4e", 0.3458, 0.0659, 0.7695], ["O", "4e", 0.087, 0.6817, 0.8939], ["O", "4e", 0.0873, 0.7172, 0.61], ["O", "4e", 0.1956, 0.5152, 0.2981], ["O", "4e", 0.3177, 0.2044, 0.7473], ["O", "4e", 0.3693, 0.7196, 0.0097], ["O", "4e", 0.4805, 0.5093, 0.7423]], "relaxed_in": "r²SCAN", "starting_structure": "a measured one from the Crystallography Open Database"}, "values": {"has_imaginary_modes": false, "highest_frequency_cm-1": 1376, "optical_frequencies_at_gamma_cm-1": [41, 51, 52, 52, 54, 61, 61, 61, 66, 66, 73, 75, 76, 76, 82, 86, 91, 93, 95, 95, 96, 98, 99, 99, 103, 106, 109, 110, 110, 115, 116, 119, 124, 129, 134, 136, 137, 141, 147, 149, 152, 152, 159, 164, 165, 167, 167, 170, 172, 174, 178, 181, 184, 185, 192, 198, 202, 202, 204, 212, 218, 218, 219, 220, 223, 229, 233, 235, 237, 250, 255, 257, 262, 266, 267, 294, 301, 302, 303, 335, 337, 383, 384, 400, 402, 473, 477, 477, 477, 552, 559, 563, 564, 583, 583, 589, 593, 593, 595, 608, 616, 631, 631, 634, 637, 637, 643, 659, 659, 750, 750, 750, 754, 762, 765, 765, 769, 901, 901, 903, 904, 937, 938, 938, 939, 1201, 1203, 1216, 1216, 1236, 1237, 1264, 1266, 1271, 1272, 1273, 1276, 1308, 1309, 1351, 1367], "highest_longitudinal_frequency_at_gamma_cm-1": 1376, "frequencies_at_zone_boundary_cm-1": {"q = (0, 0, 1/2)": [33, 33, 40, 40, 48, 48, 57, 57, 64, 64, 65, 65, 73, 73, 75, 75, 78, 78, 87, 87, 91, 91, 96, 96, 99, 99, 103, 103, 108, 108, 114, 114, 115, 115, 123, 123, 134, 134, 139, 139, 141, 141, 153, 153, 160, 160, 163, 163, 168, 168, 172, 172, 181, 181, 185, 185, 187, 187, 199, 199, 202, 202, 207, 207, 223, 223, 231, 231, 238, 238, 243, 243, 257, 257, 262, 262, 285, 285, 299, 299, 306, 306, 310, 310, 383, 383, 400, 400, 484, 484, 504, 504, 555, 555, 559, 559, 583, 583, 589, 589, 594, 594, 611, 611, 631, 631, 635, 635, 650, 650, 652, 652, 750, 750, 755, 755, 764, 764, 767, 767, 901, 901, 903, 903, 938, 938, 938, 938, 1207, 1207, 1210, 1210, 1236, 1236, 1267, 1267, 1268, 1268, 1273, 1273, 1334, 1334, 1360, 1360], "q = (0, 1/2, 0)": [33, 33, 39, 39, 49, 49, 54, 54, 66, 66, 69, 69, 70, 70, 75, 75, 81, 81, 88, 88, 91, 91, 94, 94, 95, 95, 102, 102, 104, 104, 112, 112, 116, 116, 119, 119, 126, 126, 132, 132, 139, 139, 154, 154, 156, 156, 164, 164, 167, 167, 174, 174, 178, 178, 190, 190, 194, 194, 195, 195, 213, 213, 216, 216, 218, 218, 230, 230, 231, 231, 248, 248, 253, 253, 261, 261, 268, 268, 299, 299, 306, 306, 338, 338, 392, 392, 405, 405, 475, 475, 477, 477, 556, 556, 563, 563, 590, 590, 593, 593, 597, 597, 603, 603, 634, 634, 637, 637, 639, 639, 659, 659, 750, 750, 752, 752, 764, 764, 770, 770, 902, 902, 902, 902, 937, 937, 938, 938, 1202, 1202, 1216, 1216, 1247, 1247, 1268, 1268, 1272, 1272, 1283, 1283, 1308, 1308, 1364, 1364], "q = (1/2, 0, 0)": [41, 43, 47, 48, 52, 58, 58, 58, 60, 66, 66, 67, 72, 73, 75, 77, 80, 84, 84, 88, 89, 89, 93, 96, 98, 100, 103, 105, 107, 108, 109, 115, 117, 120, 121, 125, 128, 130, 134, 136, 137, 144, 150, 152, 154, 154, 157, 159, 162, 168, 169, 179, 179, 183, 187, 188, 189, 193, 195, 197, 202, 204, 211, 216, 217, 217, 218, 224, 226, 234, 235, 238, 240, 253, 259, 265, 271, 290, 306, 307, 311, 323, 336, 337, 382, 386, 392, 394, 473, 477, 477, 477, 551, 554, 559, 580, 584, 586, 588, 589, 596, 601, 602, 617, 631, 634, 637, 637, 639, 658, 664, 672, 750, 750, 750, 752, 762, 764, 764, 769, 901, 901, 903, 903, 938, 938, 939, 939, 1206, 1208, 1218, 1230, 1236, 1245, 1253, 1266, 1268, 1276, 1281, 1307, 1308, 1316, 1352, 1363], "q = (1/2, 1/2, 0)": [45, 45, 46, 46, 58, 58, 63, 63, 66, 66, 68, 68, 71, 71, 78, 78, 81, 81, 84, 84, 89, 89, 93, 93, 96, 96, 101, 101, 105, 105, 112, 112, 117, 117, 122, 122, 131, 131, 134, 134, 139, 139, 151, 151, 157, 157, 160, 160, 171, 171, 173, 173, 178, 178, 187, 187, 192, 192, 193, 193, 205, 205, 210, 210, 217, 217, 223, 223, 228, 228, 241, 241, 250, 250, 259, 259, 281, 281, 306, 306, 316, 316, 338, 338, 388, 388, 393, 393, 475, 475, 477, 477, 552, 552, 570, 570, 587, 587, 589, 589, 596, 596, 603, 603, 635, 635, 637, 637, 648, 648, 667, 667, 750, 750, 751, 751, 763, 763, 767, 767, 902, 902, 902, 902, 938, 938, 939, 939, 1207, 1207, 1220, 1220, 1245, 1245, 1255, 1255, 1277, 1277, 1294, 1294, 1309, 1309, 1360, 1360], "q = (0, 1/2, 1/2)": [46, 46, 49, 49, 51, 51, 60, 60, 60, 60, 65, 65, 74, 74, 76, 76, 86, 86, 87, 87, 90, 90, 94, 94, 97, 97, 101, 101, 105, 105, 111, 111, 113, 113, 116, 116, 131, 131, 136, 136, 139, 139, 147, 147, 158, 158, 162, 162, 170, 170, 174, 174, 180, 180, 184, 184, 196, 196, 200, 200, 203, 203, 212, 212, 226, 226, 230, 230, 240, 240, 241, 241, 256, 256, 261, 261, 290, 290, 292, 292, 307, 307, 313, 313, 393, 393, 398, 398, 490, 490, 491, 491, 555, 555, 556, 556, 589, 589, 590, 590, 599, 599, 600, 600, 634, 634, 634, 634, 651, 651, 652, 652, 751, 751, 752, 752, 766, 766, 768, 768, 902, 902, 902, 902, 938, 938, 938, 938, 1209, 1209, 1209, 1209, 1250, 1250, 1256, 1256, 1272, 1272, 1275, 1275, 1344, 1344, 1346, 1346], "q = (1/2, 0, 1/2)": [47, 47, 53, 53, 54, 54, 59, 59, 64, 64, 66, 66, 70, 70, 77, 77, 82, 82, 85, 85, 90, 90, 96, 96, 104, 104, 110, 110, 111, 111, 113, 113, 118, 118, 123, 123, 126, 126, 137, 137, 143, 143, 147, 147, 155, 155, 158, 158, 163, 163, 174, 174, 179, 179, 185, 185, 188, 188, 195, 195, 204, 204, 209, 209, 216, 216, 227, 227, 237, 237, 242, 242, 258, 258, 268, 268, 290, 290, 293, 293, 308, 308, 324, 324, 383, 383, 393, 393, 485, 485, 487, 487, 553, 553, 562, 562, 582, 582, 592, 592, 593, 593, 606, 606, 632, 632, 639, 639, 654, 654, 666, 666, 750, 750, 751, 751, 763, 763, 766, 766, 901, 901, 903, 903, 938, 938, 939, 939, 1212, 1212, 1221, 1221, 1238, 1238, 1258, 1258, 1273, 1273, 1280, 1280, 1333, 1333, 1350, 1350], "q = (1/2, 1/2, 1/2)": [50, 50, 51, 51, 53, 53, 64, 64, 66, 66, 72, 72, 76, 76, 78, 78, 80, 80, 84, 84, 87, 87, 92, 92, 98, 98, 98, 98, 113, 113, 113, 113, 120, 120, 124, 124, 133, 133, 134, 134, 142, 142, 147, 147, 155, 155, 158, 158, 162, 162, 172, 172, 186, 186, 188, 188, 192, 192, 193, 193, 195, 195, 211, 211, 218, 218, 224, 224, 238, 238, 242, 242, 267, 267, 268, 268, 284, 284, 288, 288, 317, 317, 322, 322, 388, 388, 390, 390, 485, 485, 487, 487, 556, 556, 557, 557, 589, 589, 590, 590, 595, 595, 596, 596, 636, 636, 638, 638, 658, 658, 659, 659, 750, 750, 751, 751, 765, 765, 766, 766, 902, 902, 902, 902, 938, 938, 939, 939, 1213, 1213, 1216, 1216, 1249, 1249, 1250, 1250, 1273, 1273, 1280, 1280, 1340, 1340, 1345, 1345]}, "dispersion_cm-1": {"(ζ, 0, 0)": {"ζ = 0": [0, 0, 0, 41, 51, 52, 52, 54, 61, 61, 63, 66, 66, 75, 75, 76, 76, 82, "…", 1308, 1309, 1316, 1351, 1367], "ζ = 1/4*": [28, 29, 42, 48, 50, 52, 54, 60, 61, 64, 66, 68, 71, 71, 75, "…", 1308, 1308, 1316, 1351, 1365], "ζ = 1/2": [41, 43, 47, 48, 52, 58, 58, 58, 60, 66, 66, 67, 72, 73, 75, "…", 1307, 1308, 1316, 1352, 1363]}, "(0, ζ, 0)": {"ζ = 0": [0, 0, 0, 41, 51, 52, 52, 54, 61, 61, 61, 66, 66, 73, 76, 76, 76, 82, "…", 1285, 1308, 1309, 1351, 1376], "ζ = 1/4*": [17, 21, 40, 43, 45, 51, 54, 54, 54, 63, 66, 67, 68, 71, 73, "…", 1285, 1308, 1309, 1355, 1372], "ζ = 1/2": [33, 33, 39, 39, 49, 49, 54, 54, 66, 66, 69, 69, 70, 70, 75, 75, 81, 81, 88, 88, 91, 91, 94, 94, 95, 95, 102, 102, 104, 104, "…", 1268, 1268, 1272, 1272, 1283, 1283, 1309, 1309, 1364, 1364]}, "(0, 0, ζ)": {"ζ = 0": [0, 0, 0, 41, 51, 52, 52, 55, 61, 61, 61, 66, 66, 73, 75, 76, 76, 82, "…", 1276, 1309, 1351, 1352, 1367], "ζ = 1/4*": [17, 21, 38, 43, 50, 50, 51, 58, 60, 62, 65, 65, 69, 71, 73, "…", 1275, 1317, 1347, 1354, 1365], "ζ = 1/2": [33, 33, 40, 40, 48, 48, 57, 57, 64, 64, 65, 65, 73, 73, 75, 75, 78, 78, 87, 87, 91, 91, 96, 96, 99, 99, 103, 103, 108, 108, "…", 1267, 1267, 1268, 1268, 1273, 1273, 1334, 1334, 1360, 1360]}}, "density_of_states": {"bin_width_cm-1": 100, "percent_of_modes": [18, 24, 13, 6, 3, 7, 7, 6, 0, 6, 0, 0, 8, 3]}, "mean_frequency_cm-1": 434, "mean_frequency_by_element_cm-1": {"Rb": 83, "Li": 473, "La": 139, "B": 895, "O": 439}, "debye_temperature_of_the_mean_frequency_K": 832, "widest_gap_cm-1": 262, "branch_groups": [{"branches": 84, "range_cm-1": [0, 339], "kinetic_energy_percent": {"O": 50, "Rb": 29, "La": 14}}, {"branches": 4, "range_cm-1": [382, 408], "kinetic_energy_percent": {"Li": 72, "O": 23}}, {"branches": 4, "range_cm-1": [473, 522], "kinetic_energy_percent": {"Li": 73, "O": 25}}, {"branches": 12, "range_cm-1": [551, 618], "kinetic_energy_percent": {"O": 67, "Li": 28}}, {"branches": 8, "range_cm-1": [630, 672], "kinetic_energy_percent": {"O": 80, "Li": 13}}, {"branches": 8, "range_cm-1": [749, 771], "kinetic_energy_percent": {"B": 79, "O": 20}}, {"branches": 4, "range_cm-1": [901, 904], "kinetic_energy_percent": {"O": 100}}, {"branches": 4, "range_cm-1": [937, 939], "kinetic_energy_percent": {"O": 96}}, {"branches": 16, "range_cm-1": [1201, 1376], "kinetic_energy_percent": {"B": 73, "O": 26}}], "zero_point_energy_meV_per_atom": 80.7, "vibrational_free_energy_meV_per_atom": {"50 K": 80, "100 K": 77, "200 K": 65, "298 K": 44, "600 K": -51, "1000 K": -229}, "vibrational_entropy_J_per_K_mol_atoms": {"50 K": 2.8, "100 K": 7.9, "200 K": 16.4, "298 K": 22.9, "600 K": 36.8, "1000 K": 48.4}, "isochoric_heat_capacity_J_per_K_mol_atoms": {"50 K": 5.0, "100 K": 9.9, "200 K": 14.7, "298 K": 17.6, "600 K": 21.9, "1000 K": 23.6}, "isochoric_specific_heat_at_298_K_J_per_g_K": 0.485, "mean_on_site_force_constant_N_per_m": {"Rb": 41, "Li": 99, "La": 212, "B": 620, "O": 287}, "rms_displacement_along_one_axis_at_298_K_Å": {"Rb": 0.135, "Li": 0.11, "La": 0.082, "B": 0.096, "O": 0.117}, "rms_displacement_along_one_axis_at_0_K_Å": {"Rb": 0.052, "Li": 0.078, "La": 0.034, "B": 0.056, "O": 0.066}, "rms_displacement_by_axis_at_298_K_Å": {"Rb": {"a": 0.147, "b": 0.118, "c": 0.139}, "Li": {"a": 0.099, "b": 0.124, "c": 0.107}, "La": {"a": 0.077, "b": 0.085, "c": 0.084}, "B": {"a": 0.094, "b": 0.098, "c": 0.095}, "O": {"a": 0.1, "b": 0.122, "c": 0.127}}}, "ground_state": {"method": "r²SCAN", "program": "dft", "energy_above_hull_meV_per_atom": 0, "magnetic_order": "none"}, "notes_on_the_results": {"notes": ["The zone's boundary is listed only where a wave doubles the cell. The softest mode there has 41% of its kinetic energy on Rb, 32% on La and 21% on O, and moves the atoms mostly along b."]}, "run_times": {"this_property": ["r²SCAN single point, 328 runs: from 13 s (48 atoms, 16 k-points) to 90 s (96 atoms, 8 k-points) on 16 vCPUs, summing to 3.7 h.", "r²SCAN DFPT permittivity and Born charges with their ground state (48 atoms, 16 k-points, further k-points of its own for the field's response): 41 s on 16 vCPUs (AMD EPYC).", "phonopy, phonon spectrum and thermal properties from given force constants (48 atoms): 17 s on 4 vCPUs (AMD EPYC).", "phonopy, phonon density of states from given force constants (48 atoms): 6 s on 4 vCPUs (AMD EPYC).", "phonopy, phonon dispersion from given force constants (48 atoms): 3 s on 4 vCPUs (AMD EPYC).", "Together these used 59 vCPU-hours."]}}